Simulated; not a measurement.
{"formula": "SrAgAu2Al2", "space_group": "P-3m1", "property": "Bader charges", "method": {"name": "r²SCAN, with Bader's analysis of the density", "program": "our DFT code", "known_error": "In our tests on over 100 crystals, our DFT code's and VASP's mean charges of an element differed by 0.01 e in the median, and by about 0.3 e at most, in perchlorates, where our DFT code's match a calculation with all the electrons."}, "notes": ["A Bader charge is not an oxidation state: in a salt it's usually smaller, and in an alloy it also counts how the atoms share the space.", "Our own script averages the atoms' charges, and gives any maximum of the density on a bond between two like atoms of a non-metal or metalloid to those atoms.", "Electrons between the atoms, as in an electride, count as an atom's unless the density has a maximum there.", "The values leave out spin–orbit coupling."], "values": {"mean_charges_e": {"Sr": 1.45, "Ag": -0.33, "Au": -2.11, "Al": 1.55}, "mean_basin_volumes_Å3": {"Sr": 20.1, "Ag": 18.8, "Au": 33.7, "Al": 10.4}}, "structure": {"cell": {"a": 4.42, "c": 7.506}, "sites": [["Sr", "1a", 0, 0, 0], ["Ag", "1b", 0, 0, 0.5], ["Au", "2d", "1/3", "2/3", 0.2953], ["Al", "2d", "1/3", "2/3", 0.661]], "relaxed_in": "r²SCAN", "starting_structure": "a calculated one from the Alexandria database"}, "ground_state": {"method": "r²SCAN", "program": "our DFT code", "energy_above_hull_meV_per_atom": 29, "magnetic_order": "none"}, "run_times": {"this_property": ["Our DFT code, r²SCAN single point with Bader charges (6 atoms, 847 k-points): 15 s on 4 vCPUs (AMD EPYC)."]}}